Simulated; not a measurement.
{"formula": "Zr3N4", "space_group": "I-43d", "property": "lattice thermal conductivity", "of": {"temperature_K": 300}, "method": {"name": "the phonons' Boltzmann equation with three-phonon, four-phonon and isotope scattering, and wave-like tunnelling between branches, on forces from r²SCAN", "program": "The DFT code, phono3py 4.13 and FourPhonon 1.3, with our own scripts for the force constants and the isotopes' scattering", "known_error": "In our test of r²SCAN near 300 K on 44 crystals that are bonded in three dimensions, it lay typically 13% above single crystals' measured values and 50% above polycrystals', and one in ten was off by a factor of 2. Our tests used an earlier version of our scripts."}, "notes": ["The conductivity is a mean over directions, for the perfect lattice as it is at 0 K, whether or not that survives to this temperature.", "The force constants were fitted to the forces in 56 randomly displaced supercells, with Born charges found by perturbation theory with r²SCAN.", "The strongest bonds set the cubic forces' share, which says little of a loosely held atom.", "The carriers' medians are weighted by the heat that each mode carries, and that of the free path needn't be the product of the other two. These medians follow whichever modes still carry the heat, so more scattering can raise them.", "Branches are counted from the lowest at each wavevector.", "The phonons' mesh has 729 wavevectors, and a listed mode's share of the heat is that of all its equivalent wavevectors together. The modes nearest Γ also stand for the longer waves that the mesh misses, so their shares, and those of the lowest frequencies, depend on the mesh.", "Tunnelling between branches is in the conductivity, and is left out of the shares of the heat and of the medians.", "The grains' walls are taken to scatter every phonon.", "Wavevectors q are in the reciprocal axes of the conventional cell.", "The remaining notes are on the crystal's structure and ground state.", "The measured crystal that matches it was made under high pressure, and may be only metastable at normal pressure.", "A real form can lie above another if it is made at high pressure or temperature. DFT can also misrank two forms, as r²SCAN puts rutile above anatase, and hcp Co above bcc."], "caution": "The crystal's structure or ground state is in some doubt; see the notes after the results.", "values": {"conductivity_W_per_m_K": 7.8, "isotopically_pure_conductivity_W_per_m_K": 7.9, "conductivity_in_100_nm_grains_W_per_m_K": 6.1, "frequency_below_which_heat_is_carried_in_100_nm_grains_cm-1": {"50%": 120, "90%": 289}, "percent_of_heat_by_the_lowest_three_branches_in_100_nm_grains": 52, "lattice_thermal_diffusivity_mm2_per_s": 2.8, "isochoric_heat_capacity_MJ_per_m3_K": 2.82, "heat_carriers": {"median_free_path_nm": null, "median_speed_km_per_s": 3.0, "median_lifetime_ps": null, "percent_of_heat_capacity_that_carries_half_the_heat": null}, "frequency_below_which_heat_is_carried_cm-1": {"50%": 99, "90%": 246}, "percent_of_heat_by_frequency_cm-1": {"0 to 50": 14, "50 to 100": 37, "100 to 150": 19, "150 to 200": 14, "200 to 250": 7, "250 to 300": 2, "300 to 350": 0, "350 to 400": 2, "over 400": 5}, "percent_of_heat_by_branch": {"1": 20, "2": 22, "3": 19, "4": 4, "5": 3, "6": 3, "7 to 42": 29}, "modes_that_carry_the_most_heat": [{"branch": 3, "at": "q = (1/9, 1/9, 0)", "equivalent_wavevectors": 12, "frequency_cm-1": 53, "speed_km_per_s": 6.7, "lifetime_ps": null, "percent_of_heat": null}, {"branch": 1, "at": "q = (1/9, 1/9, 0)", "equivalent_wavevectors": 12, "frequency_cm-1": 29, "speed_km_per_s": 3.7, "lifetime_ps": null, "percent_of_heat": null}, {"branch": 2, "at": "q = (1/9, 1/9, 0)", "equivalent_wavevectors": 12, "frequency_cm-1": 32, "speed_km_per_s": 3.9, "lifetime_ps": null, "percent_of_heat": null}, {"branch": 2, "at": "q = (2/9, 1/9, 1/9)", "equivalent_wavevectors": 24, "frequency_cm-1": 52, "speed_km_per_s": 3.7, "lifetime_ps": null, "percent_of_heat": null}, {"branch": 3, "at": "q = (2/9, 1/9, 1/9)", "equivalent_wavevectors": 24, "frequency_cm-1": 88, "speed_km_per_s": 5.4, "lifetime_ps": null, "percent_of_heat": null}, {"branch": 2, "at": "q = (1/3, 2/9, 1/9)", "equivalent_wavevectors": 48, "frequency_cm-1": 76, "speed_km_per_s": 3.4, "lifetime_ps": null, "percent_of_heat": null}, {"branch": 1, "at": "q = (2/9, 1/9, 1/9)", "equivalent_wavevectors": 24, "frequency_cm-1": 51, "speed_km_per_s": 3.2, "lifetime_ps": null, "percent_of_heat": null}, {"branch": 2, "at": "q = (1/3, 1/9, 0)", "equivalent_wavevectors": 24, "frequency_cm-1": 63, "speed_km_per_s": 3.3, "lifetime_ps": null, "percent_of_heat": null}], "heat_capacity_weighted_anharmonic_linewidth_percent_of_frequency": 1.5, "cubic_forces_at_classical_thermal_displacements_percent_of_harmonic": 10, "four_phonon_percent_of_heat_carrying_phonons_scattering": 4, "tunnelling_percent_of_conductivity": 8}, "structure": {"cell": {"a": 6.776}, "sites": [["Zr", "12a", 0.375, 0, 0.25], ["N", "16c", 0.0647, 0.0647, 0.0647]], "relaxed_in": "r²SCAN", "starting_structure": "a measured one from the Crystallography Open Database"}, "ground_state": {"method": "r²SCAN", "program": "dft", "energy_above_hull_meV_per_atom": 61, "magnetic_order": "none"}, "notes_on_the_results": {"notes": ["The isotopes' scattering is by Tamura's formula, with each atom's density of modes from our own sum over 23,809 wavevectors, in place of phono3py's widths. The Boltzmann equation's time includes two further solutions that were made as checks.", "In a piezoelectric crystal single modes' lifetimes are sensitive to the dynamical quadrupoles, which are left out. So the listed modes have no lifetimes or shares of the heat, and only the speed is given for the carriers.", "The conductivity would be 4% higher without four-phonon scattering, and 1% lower in the relaxation-time approximation.", "Our own correction for the longest sound waves, which phono3py's mesh samples poorly, gives 9% of the conductivity.", "Tunnelling isn't calculated again for the mean values without four-phonon scattering, with one isotope of each element and in grains, but is held at 0.64 W/(m K).", "By the fitted force constants, the lowest optical mode at Γ is 127 cm⁻¹, with 98% of its kinetic energy on Zr; and the lowest mode of the waves that double the cell, at N, is 90 cm⁻¹, moving the atoms mostly across the wavevector, with 95% of its kinetic energy on Zr.", "A separate calculation of its harmonic spectrum, by frozen waves, found no imaginary mode at its own wavevectors.", "The remaining notes are on the crystal's structure and ground state.", "The crystal lies 61 meV per atom above another structure of this formula, one from the Materials Project in space group Pnma.", "At its size, the gap in r²SCAN is typically 20 to 40% too narrow, by our tests, and can be under half the real one."]}, "run_times": {"this_property": ["Drawing of randomly displaced supercells: 2 s on 4 vCPUs (AMD EPYC).", "r²SCAN single point, 52 runs: from 9 s (56 atoms, 9 k-points) to 22 s (70 atoms, 9 k-points) on 16 vCPUs (AMD EPYC), summing to 11 min.", "r²SCAN single point, 8 runs (42 atoms, 12 k-points): 20 to 25 s each on 4 vCPUs (AMD EPYC), summing to 3.1 min.", "r²SCAN DFPT permittivity and Born charges with their ground state (14 atoms, 6×6×6 k-mesh, further k-points of its own for the field's response): 17 s on 16 vCPUs (AMD EPYC).", "phono3py and FourPhonon, phonon Boltzmann transport with three-phonon scattering and randomly sampled four-phonon processes, after a fit of force constants to given forces (14 atoms, 729 three-phonon q-points): 3.3 min on 16 vCPUs (Intel Xeon).", "Together these used 4.2 vCPU-hours."]}}